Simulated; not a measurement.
{"formula": "ZrS2IBr", "space_group": "P-1", "property": "band gap", "method": {"name": "HSE06, without phonons or spin–orbit coupling, but for the values that name the coupling", "program": "dft", "known_error": "In our tests on 150 semiconductors to which it gave 1 to 4 eV, HSE06 missed the measured gap by 0.3 eV on average, and was up to about 1 eV too narrow in ionic ones."}, "notes": ["HSE06's band edges were sought on its k-mesh, at points where the ground state's bands lie at or near their edges, and where its own levels pointed to a narrower gap. So a place that symmetry doesn't fix is usually taken from those bands, and is only rough.", "The change that spin–orbit coupling makes to the gap is from HSE06 made self-consistent with it.", "Coordinates of k are in the reciprocal axes of the conventional cell."], "structure": {"cell": {"a": 6.954, "b": 7.011, "c": 7.331, "alpha": 71.03, "beta": 66.93, "gamma": 61.67}, "sites": [["Zr", "2i", 0.2235, 0.1302, 0.5004], ["S", "2i", 0.407, 0.9635, 0.7996], ["S", "2i", 0.4621, 0.237, 0.616], ["I", "2i", 0.1821, 0.5767, 0.2357], ["Br", "2i", 0.0131, 0.8376, 0.7349]], "relaxed_in": "r²SCAN+rVV10", "starting_structure": "a calculated one from the Open Quantum Materials Database"}, "values": {"band_gap_eV": 2.18, "gap_type": "indirect", "valence_top_at": "near k = (0.15, 0.4, 0.61)", "conduction_bottom_at": "near k = (0.2, 0.26, −0.05)", "least_direct_gap_eV": 2.27, "least_direct_gap_at": "near k = (0.25, 0.39, −0.22)", "band_gap_with_spin_orbit_eV": 2.16, "least_direct_gap_with_spin_orbit_eV": 2.24}, "ground_state": {"method": "r²SCAN+rVV10", "program": "dft", "energy_above_hull_meV_per_atom": 8, "band_gap_eV": 1.56, "band_gap_with_spin_orbit_eV": 1.55, "magnetic_order": "none"}, "run_times": {"this_property": ["HSE06 single point with band energies, 2 runs (10 atoms): 11 s (18 k-points, bands at 3 k-points) and 24 s (48 k-points, bands at 7 k-points) on 16 vCPUs (AMD EPYC).", "HSE06+SOC single point with band energies (10 atoms, 18 k-points, bands at 3 k-points): 66 s on 16 vCPUs (AMD EPYC).", "Together these used 27 vCPU-minutes."]}}